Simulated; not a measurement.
{"material": "amorphous B₄₆N₄₆H₈ at 2.595 g/cm³", "nominal_atomic_percent": {"B": 46.0, "H": 8.0, "N": 46.0}, "how_its_cells_were_made": "Learned potentials (NEPs) cooled 6 melts of about 105 atoms (starting temperature 4000 K) at 8.8 to 140 K/ps, at the stated density. Of several coolings of each, the amorphous one of lowest energy was annealed by the learned potential PET-MAD. The amorphous ones were 6 from NEP89. VASP, in r²SCAN+rVV10 without spin, then relaxed each glass's atoms at 0 K. Springs hindered gas molecules from forming while it was hot. The density is an input. So fast a quench leaves far more dangling bonds than a real film has, and the composition may really crystallise or unmix.", "cell": "Number 3 of 6. One cell's values scatter about the glass's.", "atoms_in_the_cell": {"B": 48, "H": 9, "N": 49}, "structure": {"method": "A learned potential's quench, last relaxed in r²SCAN+rVV10 by our DFT code.", "cubic_cell_side_angstrom": 9.193, "positions_angstrom": {"B": [[4.98, 4.94, 6.75], [1.19, 6.09, 0.62], [6.11, 0.74, 1.76], [6.38, 7.81, 0.85], [8.33, 2.37, 4.37], [0.09, 8.41, 0.25], [7.72, 1.59, 6.97], [6.91, 6.57, 6.66], [5.46, 2.37, 6.7], [6.84, 4.47, 3.19], [1.49, 8.17, 5.46], [2.83, 6.53, 6.74], [0.56, 7.09, 7.48], [4.83, 7.45, 7.94], [0.98, 1.46, 1.82], [4.44, 0.12, 0.39], [0.87, 3.81, 5.52], [9.14, 3.94, 1.32], [4.85, 7.05, 5.49], [0.97, 1.25, 5.75], [2.07, 3.8, 0.39], [3.55, 0.49, 7.25], [9.11, 6.09, 5.77], [8.83, 4.82, 3.72], [8.03, 6.08, 1.41], [8.02, 1.93, 2.26], [3.39, 5.76, 8.67], [3.67, 1.28, 2.47], [6.12, 3.29, 1.31], [2.44, 8.12, 8.59], [3.09, 3.0, 6.46], [2.21, 4.94, 7.57], [7.86, 8.87, 3.17], [3.41, 8.01, 3.81], [3.11, 0.85, 4.95], [7.46, 6.72, 4.14], [8.25, 8.54, 5.86], [9.15, 8.26, 2.23], [2.46, 1.46, 0.36], [5.24, 6.52, 3.18], [5.86, 5.49, 0.08], [0.29, 2.57, 8.54], [4.44, 4.57, 2.49], [3.36, 6.85, 1.66], [7.42, 4.09, 6.01], [5.99, 9.13, 6.66], [9.1, 4.69, 7.92], [1.87, 4.45, 2.93]], "H": [[3.38, 3.25, 3.6], [8.15, 8.62, 9.09], [6.46, 8.52, 4.56], [0.18, 0.65, 7.81], [4.78, 1.91, 4.14], [3.64, 5.38, 5.09], [7.29, 1.8, 0.33], [2.08, 8.38, 2.24], [6.32, 3.63, 8.47]], "N": [[7.69, 3.78, 4.34], [8.7, 6.13, 4.38], [1.0, 4.37, 4.0], [8.78, 3.77, 8.96], [3.18, 0.42, 8.83], [2.62, 1.47, 6.24], [3.91, 1.44, 3.91], [0.56, 0.08, 1.47], [1.43, 6.85, 6.14], [1.63, 2.48, 9.04], [7.32, 0.29, 6.52], [7.4, 8.16, 4.46], [8.31, 7.12, 6.63], [4.04, 5.89, 5.89], [2.05, 3.96, 6.44], [2.46, 1.54, 1.82], [0.04, 2.55, 1.95], [1.0, 8.25, 8.3], [6.74, 8.68, 1.97], [2.99, 4.4, 8.75], [3.4, 7.88, 7.41], [0.34, 2.38, 5.21], [5.72, 7.61, 6.59], [7.81, 1.26, 3.5], [1.35, 4.66, 1.42], [0.03, 7.0, 1.28], [4.82, 5.94, 8.27], [4.45, 6.0, 2.06], [3.26, 4.1, 3.06], [0.44, 9.1, 5.63], [6.0, 4.04, 0.15], [6.89, 1.96, 1.27], [4.48, 3.43, 6.63], [8.89, 4.61, 6.39], [6.45, 5.91, 3.57], [6.83, 6.42, 0.66], [2.89, 7.83, 2.53], [2.65, 8.71, 4.8], [0.77, 5.79, 8.29], [8.9, 1.56, 7.78], [5.3, 8.27, 9.13], [4.69, 7.49, 4.12], [8.19, 4.82, 2.19], [4.72, 0.88, 1.57], [2.64, 6.77, 0.37], [6.47, 5.23, 6.46], [4.97, 0.93, 6.89], [5.66, 3.77, 2.58], [6.88, 2.73, 6.65]]}}, "density": {"method": "It's an input.", "g_per_cm3": 2.59}, "pressure": {"method": "The static pressure at that density, in r²SCAN+rVV10 by our DFT code.", "known_error": "It was within 1.5 GPa of VASP's in 19 films. It depends on the quench, and isn't a prediction of a deposited film's stress.", "gpa": 0.6}, "thermal_conductivity": {"method": "Calculated by the harmonic theory of Allen and Feldman, in r²SCAN+rVV10 without spin, by our plane-wave PAW DFT code. That relaxed the cell's atoms again at its volume, to 0.003 eV/Å, and found its force constants by perturbation theory, at 500 eV and the k-point (¼, ¼, ¼). They were interpolated to 4×4×4 wavevectors, with the long-ranged forces of the Born charges. A mode's diffusivity sums its couplings to the others by the heat flux, and we gave that sum's delta function a Gaussian's standard deviation of 2.4 meV, which is four spacings of the lower half of the modes. The modes have Bose–Einstein statistics, and the structure is frozen at every temperature. Anharmonicity, the long free paths of sound waves, any electrons' heat and a film's interfaces are left out.", "known_error": "It failed its check, and can read far too low. For 17 films of silicon nitride, silicon and carbon at room temperature, it gave a median 0.7 of the measured value, and 0.4 to 1.0 for eight in ten. It told them apart no better than one constant does. Hydrogenated silicon came out at a third of the measured value, and a bulk diamond-like carbon at under a tenth. Three carbon films read 0.8 to 1.5 at room temperature, and 0.4 to 0.9 at 100 K.", "cautions": ["Some of these results are doubtful; see the notes after them."], "at_300_k_w_per_m_k": 1.67, "along_x_y_and_z_at_300_k_w_per_m_k": [1.86, 1.88, 1.27], "by_temperature_w_per_m_k": {"100 K": 0.435, "150 K": 0.775, "200 K": 1.11, "250 K": 1.41, "300 K": 1.67, "400 K": 2.06, "500 K": 2.32, "600 K": 2.49}, "notes_on_the_results": {"cautions": ["In this cell, halving or doubling the Gaussian changes the value at 100 K by 26%."]}}, "dielectric_response": {"method": "Perturbation theory in r²SCAN+rVV10 by our DFT code, on a shifted 2×2×2 mesh, with the ions' part from the harmonic modes at Γ. One soft mode can dominate that part in a cell.", "known_error": "These weren't checked against measurements, and defect levels in a quenched cell's gap can inflate them. In 16 cells the electronic constant was a median 7% above that of a method in VASP, and the static one 11%.", "electronic_dielectric_constant": 4.43, "static_dielectric_constant": 7.59, "mean_born_charges_e": {"B": 2.09, "H": 0.37, "N": -2.12}}, "run_times": ["r²SCAN+rVV10 relaxation, perturbation theory with a field and Allen–Feldman sums in our DFT code (106 atoms): 441 s on 16 vCPUs (AMD EPYC)."]}